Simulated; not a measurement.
{"formula": "TaFeB3", "space_group": "Cmcm", "property": "electric field gradients and quadrupole couplings", "method": {"name": "r²SCAN", "program": "dft", "known_error": "In our tests on 74 crystals, none a known magnet or with a U, 83 quadrupole couplings lay typically 10% from the measured ones, but small ones can be far off, and in four salts with nearly degenerate d orbitals Fe's Mössbauer splittings were mostly 1.6 to 3 times too large."}, "notes": ["The gradients are for atoms at rest. Vzz is the tensor's principal value of largest size. A coupling is the size of eQVzz/h, for the isotope's tabulated quadrupole moment Q (Stone, IAEA, INDC(NDS)-0833, 2021). A site's number counts its element's sites in the structure's order.", "Spin–orbit coupling is left out, which can move the gradients at and beside Ta. In our tests it moved some heavy elements' by next to nothing, and Bi's in Bi₂Se₃ by over half.", "The gradients are those of the magnetic state, whose order, uneven filling of the orbitals or slight distortion can give a site a gradient or an asymmetry that the structure's symmetry forbids. Where it makes a site's atoms differ, the largest is given. An NQR line leaves out the hyperfine field of that order, which would split it.", "The remaining notes are on the crystal's structure and ground state.", "r²SCAN puts the magnetic metals Cr, Fe and Co too low in energy beside many of their compounds, so one that has been made can seem unstable, most of all where that element is among its competing phases.", "r²SCAN can give a metal moments that are too large, or that the real one lacks, and can choose the wrong order."], "caution": "Some of these results are doubtful; see the notes after them.", "values": {"sites": {"Ta": {"Vzz_1e21_V_per_m2": 10.4, "asymmetry": 0.88, "isotope": "181Ta", "quadrupole_coupling_size_MHz": 799, "highest_NQR_line_MHz": 157}, "Fe": {"Vzz_1e21_V_per_m2": -5.22, "asymmetry": 0.54}, "B1": {"Vzz_1e21_V_per_m2": 0.35, "asymmetry": 0.18, "Vzz_axis": "along b (towards a neighbouring B)", "isotope": "11B", "quadrupole_coupling_size_MHz": 0.339, "highest_NQR_line_MHz": 0.17}, "B2": {"Vzz_1e21_V_per_m2": 0.14, "asymmetry": 0.25, "Vzz_axis": "along b (towards a neighbouring B)", "isotope": "11B", "quadrupole_coupling_size_MHz": 0.133, "highest_NQR_line_MHz": 0.067}, "B3": {"Vzz_1e21_V_per_m2": 0.23, "asymmetry": 1.0, "isotope": "11B", "quadrupole_coupling_size_MHz": 0.23, "highest_NQR_line_MHz": 0.133}}}, "structure": {"cell": {"a": 3.223, "b": 17.946, "c": 3.025}, "sites": [["Ta", "4c", 0, 0.0758, 0.25], ["Fe", "4c", 0, 0.7962, 0.25], ["B", "4c", 0, 0.3721, 0.25], ["B", "4c", 0, 0.4744, 0.25], ["B", "4c", 0, 0.6807, 0.25]], "relaxed_in": "r²SCAN", "starting_structure": "a calculated one from the Open Quantum Materials Database"}, "ground_state": {"method": "r²SCAN", "program": "dft", "energy_above_hull_meV_per_atom": 37, "magnetic_order": "antiferromagnetic"}, "notes_on_the_results": {"notes": ["By Löwdin's projections, B1's p orbital along the axis of Vzz holds 0.84 electrons, and the two across it 0.92 each on average; B2's p orbital along the axis of Vzz holds 0.85 electrons, and the two across it 0.90 each on average; B3's p orbital along the axis of Vzz holds 0.92 electrons, and the two across it 0.89 each on average. These counts move charge from anions to cations, so they compare only between sites with like neighbours, and to about 0.03 electron. In our tests an imbalance of under 0.2 electron followed the gradient poorly.", "At Ta and Fe, a coarser mesh of k-points may change the gradient by up to a quarter, or by 0.04 × 10²¹ V/m² where it is small.", "Where the asymmetry is near 1, Vzz's sign and axis say little.", "The remaining notes are on the crystal's structure and ground state.", "In its magnetic order, a distortion shifts atoms by up to 0.01 Å, which is averaged out in the structure that is given."]}, "run_times": {"this_property": ["r²SCAN single point with electric field gradients, 2 runs (20 atoms, spin-polarised): 20 s (480 k-points) and 52 s (1,040 k-points) on 16 vCPUs (AMD EPYC).", "r²SCAN single point (20 atoms, 480 k-points, spin-polarised): 42 s on 16 vCPUs (AMD EPYC).", "Together these used 30 vCPU-minutes."]}}